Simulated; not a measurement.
{"formula": "Mo3Ge", "space_group": "Pm-3n", "property": "dilute substitutional solute", "of": {"solute": "Y"}, "method": {"name": "r²SCAN supercell, relaxed in a fixed cell and corrected for its strain", "program": "dft", "known_error": "In pure non-magnetic metals, plain r²SCAN missed 22 measured heats of solution by 0.13 eV on average and up to 0.5, 32 changes of volume by 0.6 Å³ and up to 3.8, with transition metals' the worst, and 18 bindings with a vacancy by 0.07 eV and up to 0.2, and all three heats at saturation were 0.3 to 0.7 eV too high; no compound was checked."}, "notes": ["One atom of Y took the place of one of Mo or Ge in a supercell of 64 atoms that repeats every 9.9 Å, and the atoms were relaxed in the fixed cell. Each of two unlike sites was calculated."], "structure": {"cell": {"a": 4.934}, "sites": [["Mo", "6c", 0.25, 0, 0.5], ["Ge", "2a", 0, 0, 0]], "relaxed_in": "r²SCAN", "starting_structure": "a calculated one from the Materials Project"}, "values": {"replaces": "Mo", "heat_of_solution_from_its_element_eV": 1.07, "chemical_potential_of_the_replaced_atom_for_that_heat_from_its_element_eV": -0.16, "heat_of_solution_at_saturation_eV": 2.55, "change_of_volume_Å3_per_solute_atom": 8.7, "strongest_binding_with_a_neighbouring_vacancy_that_is_not_rare_at_that_chemical_potential_eV": 1.39, "that_vacancy_is_of": "Mo"}, "ground_state": {"method": "r²SCAN", "program": "dft", "energy_above_hull_meV_per_atom": 0, "magnetic_order": "none"}, "notes_on_the_results": {"notes": ["Its heat of solution on Mo is 1.07 eV, counted from hcp Y (space group P6_3/mmc, ferromagnetic in r²SCAN, unlike the real metal; the moments lower that metal by about 40 meV per Y atom). That is for the growth of the host that favours the solute most, with a chemical potential, counted from the element at 0 K, of −0.16 eV for Mo, in equilibrium with solid MoGe₂ from the Materials Project. The heat would be 2.76 eV on Ge, in the growth that favours each. So those differences needn't be site preferences. The Y prefers the site of Mo to that of Ge by 2.18 eV where the host is grown poorest in Mo, and the site of Mo to that of Ge by 1.53 eV where it is poorest in Ge. At saturation the heat on Mo is 2.55 eV, with chemical potentials, counted from the elements at 0 K, of −1.32 eV for Y and 0.00 eV for Mo, in equilibrium with elemental Mo and solid Y₂Mo₃Ge₄ (structure by analogy). That heat depends on how stable solid Y₂Mo₃Ge₄ really is, for which only a predicted structure was used. The higher the heat at saturation, the less dissolves.", "With the Y on Mo, relaxing moves the nearest atoms: 2 Mo by 0.06 Å outwards; 4 Ge by 0.05 Å outwards. The Y stays on the site, and as nearest neighbours has 2 Mo at 2.52 Å and 4 Ge at 2.80 Å. By the cell's stress and the host's bulk modulus, each atom of Y would swell the crystal by 8.7 Å³, or 58% of a mean atom's volume. For the fixed cell's strain, 0.04 eV has been taken off its energy there. This state has no moments, and no run started with one on the solute.", "On Ge the Y would change the volume by +12.2 Å³, and has 12 Mo at 2.86 Å.", "Its binding energy with a vacancy of Mo at 2.47 Å is 1.39 eV, so they attract. There the Y, which is on Mo, moves 0.57 Å towards the empty site, which is 23% of the way. With other neighbours it is −0.03 eV for Ge at 2.76 Å. Each is counted from the solute and the vacancy in cells of their own, with every cell corrected for its strain. A lone vacancy takes 1.74 eV on Mo and 2.83 eV on Ge, in the growth for which the heat of solution is given. A kind that takes over 0.3 eV more than the cheapest is rare, and its binding doesn't count.", "No site between the atoms was calculated. Each cell was relaxed again after the Y, or a lone vacancy's neighbour, had been pushed 0.3 Å off its place, so that no symmetry could hold it. That gained no more than 0.02 eV. A lower form may still have been missed. Zero-point motion and the entropy of vibrations are left out."]}, "run_times": {"this_property": ["Choice of a supercell: 2 s on 16 vCPUs (AMD EPYC).", "r²SCAN single point, 3 runs (8 atoms, 2,048 k-points): 11 to 15 s each on 4 vCPUs, summing to 41 s.", "r²SCAN single point, 12 runs: from 22 s (63 atoms, 3×3×3 k-mesh, spin-polarised) to 6.1 min (63 atoms, 256 k-points) on 16 vCPUs (AMD EPYC), summing to 22 min.", "r²SCAN relaxation in a fixed cell, 18 runs (3×3×3 k-mesh): from 14 s (63 atoms, 5 steps) to 2.2 min (63 atoms, 6 steps) on 16 vCPUs (AMD EPYC), summing to 21 min.", "Together these used 12 vCPU-hours.", "Its runs, timed or not, include those on the perfect crystal, but not any shared ones behind its elements' energies and its competing phases."]}}